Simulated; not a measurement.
{"step": "CH3CH* → CH2CH* + H*", "face": "PtSi(011)", "about": "Part of a network of reactions for the thermal atomic layer deposition of PtSi on itself. The slab was cut from the crystal at rev-vdW-DF2's lattice (a = 5.657, b = 3.626, c = 5.967 Å), and is 8.2 Å thick, with its lowest 50% of atoms held and Si outermost. In rev-vdW-DF2 it had the lowest surface energy of 37 endings of 9 low-index faces that aren't polar, each in its smallest cell, at chemical potentials midway between those of the film's equilibria with its two neighbouring solids. In rev-vdW-DF2's tests of this slab with Cl, CO and an adatom, a finer k-mesh than the energies' moved an energy of adsorption by up to 0.02 eV (1.4%), and more held layers by 0.11 eV (9.7%), where the percentages are of those energies' mean size.", "method": "Plane-wave PAW DFT in our DFT code. rev-vdW-DF2 made the structures and vibrations, from starts that learned potentials proposed, and r²SCAN+rVV10, optB88-vdW and RPBE are single points on those structures. optB88-vdW is close kin to rev-vdW-DF2, so their agreement shows little, and RPBE has no dispersion, so it binds large fragments too weakly. A star marks what is adsorbed. Each fragment is alone in its cell on a clean face, where a film that grows is crowded and rough. Energies are electronic, with no zero-point energy unless they say so. The slab is Pt48Si48, with its lowest 48 atoms held, in a cell of 1.58 nm² by 25 Å, with a dipole correction. Its k-mesh is 2×2 shifted for structures and 2×2 shifted for energies, which are extrapolated from a Gaussian smearing of 0.2 eV. Each energy had a search for lower electronic states. rev-vdW-DF2's also tested for a magnet, and the other methods have spin only where it found one. Wavenumbers are with the slab held still, so by the reduced mass the stretch of a bond to one of its atoms is too low, by up to about half where that atom is much the lighter. Reactants and products are each at their lowest found, and apart, from runs that aren't among those timed here. Atoms count as bonded within 1.22 times the sum of their covalent radii plus 0.1 Å, and hollows of different stacking aren't told apart.", "search": "The learned potential PET-MAD began 18 scans and 40 guesses with the bonds half made, and refined the lowest, which it also tried at 24 other places. Another learned potential climbed from 32 copies of the lowest tops. DFT tried 3 of the lowest paths, and a lower one may exist. Moves between sites and conformers are taken to be faster than the step. One calculator jumped between all these structures, which is the likely cause of any warning on its trajectory's energy.", "known_errors": ["Against 15 barriers of small molecules on Ru, Rh, Ir and NiAl, derived from measurements (three are those of functionals that match molecular beams, one of them RPBE), the mean absolute error was 0.41 eV (46% of the mean size) in rev-vdW-DF2, 0.50 (55%) in r²SCAN+rVV10, 0.35 (39%) in optB88-vdW and 0.16 (18%) in RPBE. On average rev-vdW-DF2 put the 7 from the gas 0.56 eV (77%) too low, the 5 splittings on the surface 0.29 eV (31%) too low and the 3 recombinations 0.28 eV (22%) too high. In rev-vdW-DF2, 29 differences between them of over 0.2 eV (0.87 on average) were 58% off, and 86% had the right sign. So rev-vdW-DF2 missed our pass mark (0.2 eV and 25%, with differences under 50% off and 85% right in sign). RPBE met it. Trends between faces are barely tested. No measured case had a halogen, a precursor or a large ligand, or was on Mo or a silicide.", "A random 162 steps were searched again on PET-MAD alone, about three times as hard and from another seed. In rev-vdW-DF2 its top was over 0.1 eV lower (about 14% of a typical barrier) in 24, and that much higher in 11. Only 10 of the lower ones were converged saddles that lead to the products, and those were at most 0.5 eV lower.", "As a test of the program alone, VASP made r²SCAN+rVV10 single points on the same structures for 1099 steps of smaller fragments without spin. Its barriers differed from our DFT code's by a mean 0.004 eV (0.6% of their mean size), and by at most 0.03."], "outcome": "The top is a saddle that was converged on DFT's forces, with a negative curvature along its mode. DFT relaxations from its two sides gave the structures before and after it. Those could stop at 0.05 eV/Å, so either may be a shelf and no true minimum.", "top_above_the_reactants_eV": {"rev-vdW-DF2": 0.41, "r²SCAN+rVV10": 0.37, "optB88-vdW": 0.41, "RPBE": 0.31, "range": "0.10 eV, 27% of their mean size (0.04 eV without RPBE)"}, "reaction_energy_eV": {"rev-vdW-DF2": -0.51, "r²SCAN+rVV10": -0.64, "optB88-vdW": -0.57, "RPBE": -0.67, "range": "0.16 eV, 27% of their mean size (0.13 eV without RPBE)", "signs": "agree"}, "rates": {"about": "By transition-state theory, at kT/h over the highest in free energy of the top and the two sides, with no tunnelling, diffusion or count of equivalent paths. Where two fragments meet, a constant is per site, and is to be multiplied by both coverages. The adsorbate's atoms vibrate harmonically on a rigid slab, with imaginary modes and those under 50 cm⁻¹ raised to that, which understates the entropy of what is loosely bound.", "°C": [200, 300, 400], "forward": {"rev-vdW-DF2_zero_point_change_to_the_top_eV": -0.15, "rev-vdW-DF2_prefactor_over_the_top_at_300_°C_per_s": "4.5e+12", "log10_rate_constant_per_s": {"rev-vdW-DF2": [9.9, 10.4, 10.8], "r²SCAN+rVV10": [10.3, 10.7, 11.1], "optB88-vdW": [9.8, 10.4, 10.7], "RPBE": [10.9, 11.2, 11.5], "range": [1.1, 0.8, 0.8], "range_without_RPBE": [0.5, 0.3, 0.4]}}, "backward": {"rev-vdW-DF2_zero_point_change_to_the_top_eV": -0.05, "rev-vdW-DF2_prefactor_over_the_top_at_300_°C_per_s": "1.3e+12", "log10_rate_constant_per_s": {"rev-vdW-DF2": [2.9, 4.5, 5.7], "r²SCAN+rVV10": [1.8, 3.6, 4.9], "optB88-vdW": [2.2, 3.9, 5.2], "RPBE": [2.1, 3.9, 5.1], "range": [1.1, 0.9, 0.8], "range_without_RPBE": [1.1, 0.9, 0.8]}}}, "in_rev-vdW-DF2": {"apart": {"CH3CH*": "C to 1 Pt and 1 Si", "CH2CH*": "C to 1 Si", "H*": "H to 1 Si"}, "along_the_path": {"before": {"eV_against_the_top_on_the_structures_mesh": -0.39, "parting_C3–H4_Å": 1.1, "bonded": "C to 1 Pt and 1 Si"}, "top": {"eV_against_the_top_on_the_structures_mesh": 0.0, "parting_C3–H4_Å": 1.35, "bonded": "C to 1 Si; H to 1 Si"}, "after": {"eV_against_the_top_on_the_structures_mesh": -0.91, "parting_C3–H4_Å": 3.66, "bonded": "C to 1 Si; H to 1 Si"}}, "at_the_top": {"bonds_to_the_slab_Å": {"C1–Si(s)": [1.83], "H4–Si(s)": [1.77]}, "own_bonds_Å": {"C1–H2": 1.09, "C1–C3": 1.42, "C3–H4": 1.35, "C3–H5": 1.1, "C3–H6": 1.1}, "bader_charge_e": -0.82, "bader_charges_e": {"C1": -0.8, "H2": 0.05, "C3": -0.05, "H4": -0.12, "H5": 0.04, "H6": 0.04}, "work_function_eV": {"clean": 5.07, "with_it": 4.8}, "largest_move_of_a_slab_atom_Å": 0.11, "wavenumbers_cm-1": "835i 83 199 268 360 524 586 691 950 982 1157 1208 1248 1363 1437 2971 3046 3062", "structure_Å": "C1 0.00 0.00 1.59; H2 0.88 -0.55 1.93; C3 -1.23 -0.20 2.26; H4 -2.01 -1.08 1.58; H5 -1.20 -0.69 3.24; H6 -1.98 0.61 2.20; Si(s) 0.03 0.81 -0.05; Si(s) -2.39 -1.73 -0.02"}}, "run_times": ["a search for a fragment's poses with the learned potential PET-MAD (102 atoms): 256 s on 16 vCPUs (Intel Xeon).", "a search for a step's saddles with the learned potential PET-MAD (102 atoms): 877 s on 16 vCPUs (AMD EPYC).", "rev-vdW-DF2 search for a saddle and its ends in our DFT code, with the learned potential PET-MAD choosing the steps (102 atoms): 1,078 s on 16 vCPUs (AMD EPYC).", "rev-vdW-DF2 relaxation of a slab in our DFT code (96 atoms): 43 s on 16 vCPUs (AMD EPYC).", "rev-vdW-DF2 single point on a slab in our DFT code, with a search for lower electronic states, 3 runs (96 to 102 atoms): 25 to 592 s each on 16 vCPUs (AMD EPYC, Intel Xeon).", "r²SCAN+rVV10 single point on a slab in our DFT code, with a search for lower electronic states, 2 runs (96 to 102 atoms): 137 to 247 s each on 16 vCPUs (AMD EPYC, Intel Xeon).", "optB88-vdW single point on a slab in our DFT code, with a search for lower electronic states, 2 runs (96 to 102 atoms): 42 to 160 s each on 16 vCPUs (AMD EPYC, Intel Xeon).", "RPBE single point on a slab in our DFT code, with a search for lower electronic states, 2 runs (96 to 102 atoms): 25 to 48 s each on 16 vCPUs (AMD EPYC, Intel Xeon).", "searches for saddles and their ends with a learned potential, and not DFT (102 atoms): 53 s on one shared H100.", "rev-vdW-DF2 force constants of an adsorbate by finite differences in our DFT code (102 atoms): 703 s on 16 vCPUs (AMD EPYC)."]}